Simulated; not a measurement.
{"formula": "La2(SeO4)3", "space_group": "C2/c", "property": "refractive index and optical absorption", "method": {"name": "r²SCAN by independent particles, moved to HSE06's gap, without excitons, local fields, phonons or spin–orbit coupling", "program": "dft", "known_error": "In our tests on 54 crystals with direct gaps over 1.2 eV, it missed the refractive index measured below the gap by 3% on average, while Abbe numbers were about a quarter too high, and absorption near the edge was often only half the measured."}, "notes": ["r²SCAN misplaces the f levels of La, so the transitions from or to them are unreliable.", "The onsets share the error of HSE06's gap. In our tests on 19 crystals other than halides to which it gave over 6 eV, HSE06 missed the measured gap, mostly an edge of absorption, by 0.65 eV on average, and was usually too narrow.", "The remaining notes are on the crystal's structure and ground state.", "The gap in r²SCAN is typically 20 to 30% too narrow, by our tests."], "caution": "The crystal's structure or ground state is in some doubt; see the notes after the results.", "structure": {"cell": {"a": 22.697, "b": 7.084, "c": 7.196, "beta": 107.19}, "sites": [["La", "8f", 0.1321, 0.1469, 0.1263], ["Se", "4e", 0, 0.1714, 0.25], ["Se", "8f", 0.1845, 0.3192, 0.6752], ["O", "8f", 0.0278, 0.2932, 0.1026], ["O", "8f", 0.0592, 0.0358, 0.3646], ["O", "8f", 0.1463, 0.4846, 0.1114], ["O", "8f", 0.1495, 0.1819, 0.798], ["O", "8f", 0.1802, 0.1891, 0.4824], ["O", "8f", 0.2453, 0.1381, 0.1929]], "relaxed_in": "r²SCAN", "starting_structure": "a guess, made by putting other elements into another crystal's structure, and relaxing or resizing it with learned potentials"}, "values": {"refractive_index_at_long_wavelengths": 1.72, "electronic_permittivity": 2.95, "refractive_index_at_589_nm": 1.74, "refractive_index_at_589_nm_by_polarisation": {"at 4° from c": 1.72, "along b": 1.74, "nearly perpendicular to the bc plane": 1.75}, "birefringence_at_long_wavelengths": 0.032, "birefringence_at_589_nm": 0.034, "abbe_number": 51, "onset_of_direct_absorption_at_1_per_μm_eV": 6.55, "onset_above_band_gap_eV": 0.37, "onset_of_direct_absorption_at_10_per_μm_eV": 7.01, "direct_absorption_at_589_nm_per_μm": 0, "efficiency_of_an_ideal_solar_cell_0.5_μm_thick_by_direct_absorption_percent": 0.0}, "ground_state": {"method": "r²SCAN", "program": "dft", "energy_above_hull_meV_per_atom": 0, "magnetic_order": "none"}, "notes_on_the_results": {"notes": ["Every transition is moved up by 1.37 eV, which makes the least direct gap 6.19 eV, as in HSE06. That is also its band gap, to within 0.02 eV.", "The transition across r²SCAN's least direct gap, at Γ, is forbidden or nearly so: its Kane energy 2|p|²/m is under 0.01 eV. The first transition at that point whose mean Kane energy is 1 eV or more lies 0.72 eV higher.", "Direct absorption that is under 1 per μm, but can still matter in a thick piece, begins at the least direct gap of 6.19 eV.", "Some polarisation reaches 1 per μm at 6.50 eV, and at 6.60 eV all of them do, a spread of 0.09 eV. The first polarisation lies along a and the last nearly perpendicular to the ab plane, 84° apart.", "Up to 13 eV, the mean ε₂, smoothed by 0.1 eV, has peaks of 4.0 at 8.8 eV and 4.4 at 11.8 eV.", "The remaining notes are on the crystal's structure and ground state.", "Learned potentials relaxed some other structures of this formula and put them higher, and DFT didn't calculate them, so one may still be lower."]}, "run_times": {"this_property": ["HSE06 single point with band energies (34 atoms, 9 k-points, bands at 6 k-points): 26 s on 16 vCPUs (AMD EPYC).", "r²SCAN single point with independent-particle optics (34 atoms, 32 k-points, 303 bands, k·p interpolation between the k-points): 63 s on 16 vCPUs (AMD EPYC).", "r²SCAN single point with independent-particle optics (34 atoms, 32 k-points, 1 k-point for the optics, 117 empty bands): 30 s on 16 vCPUs (AMD EPYC).", "Together these used 32 vCPU-minutes."]}}